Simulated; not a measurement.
{"material": "amorphous Si₃₆Mg₂₅La₂₄Al₁₅ oxynitride with 8% N", "family": "silicate glasses and oxynitrides", "design": {"base": "Si", "second": "Al", "second_percent": 15, "third": "La", "third_percent": 24, "fourth": "Mg", "fourth_percent": 25, "nitrogen": 8}, "nominal_atomic_percent": {"Al": 6.01, "La": 9.62, "Mg": 10.02, "N": 4.79, "O": 55.13, "Si": 14.43}, "method": "One cell of this glass, which learned potentials quenched from the melt and DFT then relaxed. One cell's values scatter about the glass's. Springs kept the hot anions from pairing. So fast a quench leaves more disorder than a real glass has, and the composition may really crystallise or unmix. VASP then calculated the cells in r²SCAN+rVV10 at one k-point, without spin. A cell counts as relaxed if no force is over 0.15 eV/Å. A learned potential proposes how the ions follow a strain or a field, and directions in which it slides are pinned. That can leave one cell's modulus a fifth too high. The moduli are Voigt's averages, an upper bound. Neighbours are counted within 1.32 times the cation's usual distance to its three nearest anions, and their means are over the cations. The mean bond length averages each kind of bond's median. The formation energy is from the elements' crystals and molecules, whose runs had their own cutoff and k-meshes, with no correction. The electrons' responses are plain r²SCAN's. The spectrum is of independent electrons on a finer mesh, with the empty bands raised by HSE06's shift. Tauc's line is fitted where α is 30,000 to 200,000 per cm, and no gap is given where it ends well below the cells' lowest transitions. The index is at 633 nm, from ε∞ in a finite field, with that spectrum's dispersion.", "check_against_measurements": {"summary": "Against measurements on dense films and bulk glasses of oxides and oxynitrides, this method's mean error, and its root-mean-square error in a change, were: density 1% low and 5% (45 cases); Young's modulus 18% low and 21% (29 cases); index 1% high and 3% (34 cases); dielectric constant κ 3% low and 37% (76 cases); Tauc gap 13% low and 23% (31 cases, and 1 with no value). Over amorphous materials of all sorts, they were 1% high and 2% for 50 bond lengths, and 1% high and 13% for 53 coordination numbers. No formation energy or thermal conductivity was compared.", "properties": {"density": {"bar": "met", "least_change_taken_as_resolved": "12%"}, "Young's modulus": {"bar": "missed, with an error in a change of 21% (23% among films), against a bar of 11% and 64% for predicting no change", "least_change_taken_as_resolved": "26%"}, "refractive index": {"bar": "missed, with an error in a change of 4.1% among films, against a bar of 3.5% and 19% for predicting no change", "least_change_taken_as_resolved": "7%"}, "dielectric constant κ": {"bar": "missed, with an error in a change of 37% (45% among films), against a bar of 15% and 90% for predicting no change", "least_change_taken_as_resolved": "45%"}, "Tauc gap": {"bar": "missed, with an error in a change of 23%, against a bar of 9% and 39% for predicting no change", "least_change_taken_as_resolved": "26%"}, "mean bond length": {"bar": "missed, with an error in a change of 2.7% among films, against a bar of 2% and 22% for predicting no change", "least_change_taken_as_resolved": "4%"}, "mean coordination number": {"bar": "missed, with an error in a change of 13% (15% among films), against a bar of 10% and 69% for predicting no change", "least_change_taken_as_resolved": "17%"}}}, "atoms_in_the_cell": {"Al": 6, "La": 10, "Mg": 10, "N": 4, "O": 56, "Si": 14}, "density_g_per_cm3": 3.993, "youngs_modulus_gpa": 84.983, "mean_coordination": 5.075, "mean_bond_length_angstrom": 2.079, "formation_energy_ev_per_atom": -3.104, "static_dielectric_constant": 12.408, "refractive_index": 1.776, "tauc_gap_ev": 5.178, "bulk_modulus_gpa": 72.692, "shear_modulus_gpa": 32.557, "electronic_dielectric_constant": 3.093, "hse06_gap_between_levels_at_gamma_ev": 4.743, "failures": [], "structure_from_the_learned_potential": {"cubic_cell_side_angstrom": 11.003, "positions_angstrom": {"Al": [[0.503, 5.881, 8.921], [4.859, 7.788, 2.409], [1.663, 9.455, 2.271], [2.231, 4.017, 10.693], [8.714, 4.885, 1.857], [9.531, 7.802, 2.48]], "La": [[8.22, 3.091, 9.331], [5.154, 4.923, 0.928], [7.057, 6.993, 7.619], [10.211, 10.623, 4.062], [4.466, 8.811, 6.251], [0.933, 3.33, 3.054], [6.739, 5.352, 4.294], [5.069, 1.295, 8.668], [0.191, 8.762, 10.605], [1.355, 3.369, 7.006]], "Mg": [[3.918, 1.865, 1.145], [9.14, 3.487, 5.18], [6.466, 2.589, 2.672], [5.93, 8.174, 10.523], [1.262, 7.83, 6.781], [3.533, 7.077, 9.304], [2.437, 0.391, 5.198], [6.651, 2.031, 5.894], [10.48, 0.816, 9.737], [6.409, 0.739, 0.637]], "N": [[7.087, 8.857, 5.947], [7.287, 1.041, 9.581], [3.328, 4.977, 7.766], [9.043, 10.922, 6.383]], "O": [[0.674, 10.514, 8.937], [10.948, 5.353, 7.346], [4.96, 0.978, 2.567], [1.532, 10.406, 3.748], [9.621, 3.456, 2.249], [2.037, 9.657, 6.732], [2.707, 5.68, 0.228], [10.514, 1.937, 5.511], [8.632, 5.523, 5.939], [1.853, 7.865, 1.466], [4.094, 9.387, 2.593], [7.051, 4.543, 2.194], [5.954, 7.737, 3.854], [10.713, 7.354, 5.711], [0.965, 4.304, 9.53], [2.199, 1.121, 7.213], [9.076, 6.178, 2.954], [5.11, 8.039, 8.261], [1.534, 7.324, 8.798], [4.803, 3.643, 3.456], [7.399, 3.072, 4.424], [2.292, 2.962, 1.083], [6.326, 0.288, 6.868], [2.579, 2.254, 4.512], [3.67, 3.382, 9.806], [5.864, 7.17, 1.171], [5.282, 6.056, 6.097], [9.408, 10.278, 10.25], [2.04, 10.265, 0.607], [4.196, 10.711, 4.859], [6.45, 10.248, 3.629], [10.842, 4.562, 5.011], [4.801, 2.593, 5.955], [8.534, 8.777, 3.571], [1.158, 5.44, 2.334], [5.053, 5.707, 9.665], [3.197, 10.478, 9.008], [3.712, 6.433, 2.557], [10.092, 6.716, 9.57], [9.757, 2.117, 10.984], [4.411, 0.339, 10.964], [10.564, 1.166, 2.391], [10.834, 9.042, 2.288], [8.337, 2.577, 6.875], [7.501, 7.092, 9.839], [6.846, 9.843, 10.939], [3.114, 4.568, 5.213], [3.937, 8.601, 10.635], [7.911, 1.4, 1.835], [7.686, 9.547, 8.389], [8.706, 5.093, 0.096], [5.879, 3.551, 8.444], [2.89, 7.07, 6.043], [9.275, 7.66, 0.734], [5.673, 2.668, 0.716], [10.359, 1.913, 8.155]], "Si": [[3.401, 10.108, 10.663], [4.864, 10.623, 3.397], [9.402, 1.942, 1.562], [9.566, 1.453, 6.788], [1.928, 10.71, 7.972], [4.528, 4.42, 8.813], [7.842, 10.437, 9.809], [3.931, 3.177, 4.739], [2.304, 6.343, 1.714], [3.692, 5.681, 6.29], [7.591, 10.223, 6.866], [7.076, 8.882, 4.261], [8.82, 6.626, 10.589], [10.265, 5.834, 5.889]]}}, "structure_relaxed_by_dft": {"cubic_cell_side_angstrom": 10.93, "positions_angstrom": {"Al": [[0.573, 5.943, 8.765], [4.723, 7.687, 2.451], [1.784, 9.365, 2.255], [2.155, 3.957, 10.49], [8.695, 4.788, 1.898], [9.492, 7.715, 2.504]], "La": [[8.169, 3.068, 9.331], [5.058, 4.862, 1.001], [7.124, 6.98, 7.566], [10.261, 10.325, 4.198], [4.458, 8.925, 6.408], [0.96, 3.167, 2.928], [6.791, 5.358, 4.281], [4.96, 1.346, 8.586], [0.203, 8.714, 10.538], [1.353, 3.415, 6.885]], "Mg": [[3.808, 1.791, 1.009], [9.183, 3.268, 4.86], [6.335, 2.56, 2.677], [5.926, 8.009, 10.496], [1.244, 7.757, 6.613], [3.522, 6.991, 9.259], [2.373, 0.441, 5.199], [6.617, 2.129, 5.955], [10.444, 0.87, 9.798], [6.32, 0.697, 0.626]], "N": [[7.021, 8.866, 5.89], [7.227, 1.036, 9.535], [3.34, 5.119, 7.779], [9.006, 10.89, 6.39]], "O": [[0.72, 10.538, 8.98], [0.228, 5.693, 7.067], [4.723, 0.941, 2.5], [1.587, 10.411, 3.672], [9.476, 3.328, 2.491], [1.817, 9.705, 6.602], [2.629, 5.586, 0.158], [10.591, 1.888, 5.543], [8.632, 5.733, 5.928], [1.804, 7.778, 1.368], [3.866, 9.265, 2.619], [7.014, 4.467, 2.16], [5.803, 7.68, 3.896], [10.724, 7.421, 5.269], [0.924, 4.304, 9.293], [2.295, 1.181, 7.273], [9.01, 6.095, 2.996], [5.16, 7.938, 8.278], [1.56, 7.41, 8.766], [4.714, 3.624, 3.423], [7.304, 3.059, 4.409], [2.177, 2.859, 0.928], [6.272, 0.329, 6.853], [2.503, 2.328, 4.574], [3.61, 3.319, 9.631], [5.812, 7.087, 1.272], [5.36, 5.975, 6.1], [9.351, 10.238, 10.229], [2.073, 10.18, 0.558], [4.132, 10.685, 4.871], [6.275, 10.146, 3.494], [10.743, 4.513, 4.924], [4.741, 2.619, 5.969], [8.405, 8.704, 3.5], [1.043, 5.311, 2.221], [5.046, 5.642, 9.712], [3.234, 10.214, 8.818], [3.571, 6.333, 2.533], [10.033, 6.64, 9.432], [9.673, 2.12, 0.14], [4.38, 0.308, 10.765], [10.397, 1.033, 2.507], [10.822, 8.912, 2.356], [8.367, 2.639, 6.792], [7.475, 6.9, 9.823], [6.787, 9.728, 10.872], [3.116, 4.63, 5.232], [3.955, 8.468, 10.61], [7.742, 1.347, 1.879], [7.662, 9.475, 8.342], [8.817, 4.973, 0.15], [5.876, 3.562, 8.357], [2.99, 7.158, 5.988], [9.281, 7.544, 0.752], [5.563, 2.627, 0.693], [10.303, 1.942, 8.191]], "Si": [[3.407, 9.96, 10.518], [4.687, 10.538, 3.37], [9.256, 1.838, 1.692], [9.559, 1.485, 6.795], [1.898, 10.664, 7.922], [4.528, 4.433, 8.76], [7.788, 10.363, 9.769], [3.888, 3.222, 4.75], [2.194, 6.246, 1.637], [3.745, 5.747, 6.281], [7.549, 10.197, 6.834], [6.948, 8.838, 4.2], [8.838, 6.504, 10.534], [10.253, 5.916, 5.649]]}}, "run_times": ["melt and quench on the learned potential PET-MAD-S 1.6 (with VASP's single points, to correct its pressure), 6 runs (97 to 102 atoms): 5,806 to 7,554 s each on 4 vCPUs (AMD EPYC).", "r²SCAN+rVV10 relaxation in VASP, 6 runs (97 to 102 atoms): 272 to 1,803 s each on 16 vCPUs (AMD EPYC, Intel Xeon).", "r²SCAN response to a field in VASP, 4 runs (100 to 102 atoms): 1,334 to 2,084 s each on 16 vCPUs (AMD EPYC, Intel Xeon).", "r²SCAN+rVV10 force constants in VASP, 4 runs (100 to 102 atoms): 662 to 1,043 s each on 16 vCPUs (AMD EPYC, Intel Xeon).", "r²SCAN+rVV10 elastic constants in VASP, 6 runs (97 to 102 atoms): 820 to 1,444 s each on 16 vCPUs (AMD EPYC, Intel Xeon).", "HSE06 levels in VASP, 4 runs (100 to 102 atoms): 109 to 336 s each on 16 vCPUs (AMD EPYC, Intel Xeon).", "r²SCAN optical spectrum in VASP, 4 runs (100 to 102 atoms): 424 to 919 s each on 16 vCPUs (AMD EPYC, Intel Xeon)."]}